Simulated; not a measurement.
{"formula": "MnAl2AsO8", "space_group": "Cmmm", "property": "electric field gradients and quadrupole couplings", "method": {"name": "r²SCAN+U (U = 1.7 eV on Mn)", "program": "dft", "known_error": "In our tests on 74 crystals, none a known magnet or with a U, 83 quadrupole couplings lay typically 10% from the measured ones, but small ones can be far off, and in four salts with nearly degenerate d orbitals Fe's Mössbauer splittings were mostly 1.6 to 3 times too large."}, "notes": ["The gradients are for atoms at rest. Vzz is the tensor's principal value of largest size. A coupling is the size of eQVzz/h, for the isotope's tabulated quadrupole moment Q (Stone, IAEA, INDC(NDS)-0833, 2021). A site's number counts its element's sites in the structure's order.", "The gradients are those of the magnetic state, whose order, uneven filling of the orbitals or slight distortion can give a site a gradient or an asymmetry that the structure's symmetry forbids. Where it makes a site's atoms differ, the largest is given. An NQR line leaves out the hyperfine field of that order, which would split it.", "The remaining notes are on the crystal's structure and ground state.", "r²SCAN+U can choose the wrong magnetic order, or give one to a crystal that really has none."], "caution": "Some of these results are doubtful; see the notes after them.", "structure": {"cell": {"a": 6.084, "b": 6.273, "c": 5.696}, "sites": [["Mn", "2a", 0, 0, 0], ["Al", "4l", 0, 0.5, 0.2516], ["As", "2d", 0, 0, 0.5], ["O", "4g", 0.3046, 0, 0], ["O", "4h", 0.2989, 0, 0.5], ["O", "8n", 0, 0.1927, 0.2572]], "relaxed_in": "r²SCAN+U (U = 1.7 eV on Mn)", "starting_structure": "a calculated one from the Alexandria database"}, "values": {"sites": {"Mn": {"Vzz_1e21_V_per_m2": 4.83, "asymmetry": 0.87, "isotope": "55Mn", "quadrupole_coupling_size_MHz": 38.5, "highest_NQR_line_MHz": 10.4}, "Al": {"Vzz_1e21_V_per_m2": 1.56, "asymmetry": 0.5, "isotope": "27Al", "quadrupole_coupling_size_MHz": 5.52, "highest_NQR_line_MHz": 1.59}, "As": {"Vzz_1e21_V_per_m2": 1.83, "asymmetry": 0.94, "Vzz_axis": "along b", "isotope": "75As", "quadrupole_coupling_size_MHz": 13.8, "highest_NQR_line_MHz": 7.84}, "O1": {"Vzz_1e21_V_per_m2": -4.2, "asymmetry": 0.95, "isotope": "17O", "quadrupole_coupling_size_MHz": 2.6, "highest_NQR_line_MHz": 0.693}, "O2": {"Vzz_1e21_V_per_m2": 10.4, "asymmetry": 0.36, "isotope": "17O", "quadrupole_coupling_size_MHz": 6.45, "highest_NQR_line_MHz": 1.89}, "O3": {"Vzz_1e21_V_per_m2": -10.0, "asymmetry": 0.63, "isotope": "17O", "quadrupole_coupling_size_MHz": 6.2, "highest_NQR_line_MHz": 1.74}}}, "ground_state": {"method": "r²SCAN+U", "program": "dft", "energy_above_hull_meV_per_atom": 67, "magnetic_order": "ferromagnetic", "kind_of_order_is_decided_in_this_method": false}, "notes_on_the_results": {"notes": ["By Löwdin's projections, As's p orbital along the axis of Vzz holds 0.64 electrons, and the two across it 0.66 each on average. These counts move charge from anions to cations, so they compare only between sites with like neighbours, and to about 0.03 electron. In our tests an imbalance of under 0.2 electron followed the gradient poorly.", "At Mn, Al, O1, O2 and O3, a coarser mesh of k-points may change the gradient by up to a quarter, or by 0.04 × 10²¹ V/m² where it is small.", "Where the asymmetry is near 1, Vzz's sign and axis say little.", "The remaining notes are on the crystal's structure and ground state.", "The magnetic order is undecided, since the lowest states are too close to rank with confidence.", "The electrons with a U may settle in several states, and this is the lowest that a search found in this cell.", "The ground state's Fermi level lies about 0.7 eV below a gap of about 1.5 eV, with 1 hole between them for every 12 atoms.", "The crystal comes out as a metal with its U, which suits insulators: a U favours moments, and an order of charges or orbitals that would open a gap can be missed."]}, "run_times": {"this_property": ["r²SCAN+U single point with electric field gradients, 2 runs (12 atoms, spin-polarised): 29 s (768 k-points) and 51 s (1,694 k-points) on 16 vCPUs (AMD EPYC).", "r²SCAN+U single point (12 atoms, 768 k-points, spin-polarised): 37 s on 16 vCPUs (AMD EPYC).", "Together these used 31 vCPU-minutes."]}}